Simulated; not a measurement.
{"formula": "Y3AuGa12", "space_group": "P4/mmm", "property": "electric field gradients and quadrupole couplings", "method": {"name": "r²SCAN", "program": "dft", "known_error": "These runs use's own PAW data, which differ from the ground state's."}, "notes": ["The gradients are for atoms at rest. Vzz is the tensor's principal value of largest size. A coupling is the size of eQVzz/h, for the isotope's tabulated quadrupole moment Q (Stone, IAEA, INDC(NDS)-0833, 2021). A site's number counts its element's sites in the structure's order.", "Spin–orbit coupling is left out, which can move the gradients at and beside Au. In our tests it moved some heavy elements' by next to nothing, and Bi's in Bi₂Se₃ by over half."], "caution": "Some of these results are doubtful; see the notes after them.", "structure": {"cell": {"a": 4.181, "c": 17.258}, "sites": [["Y", "1a", 0, 0, 0], ["Y", "2g", 0, 0, 0.2579], ["Au", "1b", 0, 0, 0.5], ["Ga", "1c", 0.5, 0.5, 0], ["Ga", "1d", 0.5, 0.5, 0.5], ["Ga", "2h", 0.5, 0.5, 0.234], ["Ga", "4i", 0, 0.5, 0.1273], ["Ga", "4i", 0, 0.5, 0.3889]], "relaxed_in": "r²SCAN", "starting_structure": "a calculated one from the Alexandria database"}, "values": {"sites": {"Y1": {"Vzz_1e21_V_per_m2": 0.76, "asymmetry": 0.0}, "Y2": {"Vzz_1e21_V_per_m2": 1.89, "asymmetry": 0.0}, "Au": {"Vzz_1e21_V_per_m2": 4.69, "asymmetry": 0.0, "Vzz_axis": "along c", "isotope": "197Au", "quadrupole_coupling_size_MHz": 62.1, "highest_NQR_line_MHz": 31.0}, "Ga1": {"Vzz_1e21_V_per_m2": 8.52, "asymmetry": 0.0, "isotope": "69Ga", "quadrupole_coupling_size_MHz": 35.2, "highest_NQR_line_MHz": 17.6}, "Ga2": {"Vzz_1e21_V_per_m2": -5.29, "asymmetry": 0.0, "isotope": "69Ga", "quadrupole_coupling_size_MHz": 21.9, "highest_NQR_line_MHz": 10.9}, "Ga3": {"Vzz_1e21_V_per_m2": 7.48, "asymmetry": 0.0, "isotope": "69Ga", "quadrupole_coupling_size_MHz": 30.9, "highest_NQR_line_MHz": 15.5}, "Ga4": {"Vzz_1e21_V_per_m2": 5.26, "asymmetry": 0.62, "isotope": "69Ga", "quadrupole_coupling_size_MHz": 21.8, "highest_NQR_line_MHz": 11.6}, "Ga5": {"Vzz_1e21_V_per_m2": 2.77, "asymmetry": 0.08, "isotope": "69Ga", "quadrupole_coupling_size_MHz": 11.4, "highest_NQR_line_MHz": 5.73}}}, "ground_state": {"method": "r²SCAN", "program": "dft", "energy_above_hull_meV_per_atom": 116, "magnetic_order": "none"}, "notes_on_the_results": {"notes": ["At Au, a coarser mesh of k-points changes the gradient by 15%.", "By Löwdin's projections in the DFT code, Au's d orbitals hold 9.57 electrons, and dxy + dx²−y² − (dxz + dyz)/2 − dz² is 0.00, with z along the axis of Vzz. These counts move charge from anions to cations, so they compare only between sites with like neighbours, and to about 0.03 electron. A positive imbalance makes Vzz more positive, but uneven p orbitals, which aren't counted, often outweigh it.", "The gradient at Au is less sure than the known error says. Those of linear gold(I) were 11 to 38% too small, and those of square-planar gold(III) up to 1.9 mm/s off, most of all where the measured one is near zero.", "At Y1, Y2, Ga1, Ga2, Ga3, Ga4 and Ga5, a coarser mesh of k-points may change the gradient by up to a quarter, or by 0.04 × 10²¹ V/m² where it is small."]}, "run_times": {"this_property": ["r²SCAN single point with electric field gradients (16 atoms, 676 k-points): 2.3 min on 4 vCPUs (Intel Xeon).", "r²SCAN single point with electric field gradients on a coarser k-mesh as a check (16 atoms, 288 k-points): 56 s on 4 vCPUs (Intel Xeon).", "r²SCAN single point (16 atoms, 288 k-points): 85 s on 4 vCPUs (Intel Xeon).", "Together these used 19 vCPU-minutes."]}}